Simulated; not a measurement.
{"formula": "DyNiSb", "space_group": "F-43m", "property": "band gap", "method": {"name": "HSE06, without phonons or spin–orbit coupling, but for the values that name the coupling", "program": "our DFT code", "known_error": "In our tests on eight compounds of Cr, Fe, Co or Ni without moments, HSE06's gap was always wider than the measured one, by 0.5 to 2.3 eV, about as much as it lay above plain r²SCAN's."}, "notes": ["HSE06's band edges were sought on its k-mesh, at points where the ground state's bands lie at or near their edges, and where its own levels pointed to a narrower gap. So a place that symmetry doesn't fix is usually taken from those bands, and is only rough.", "Real 4f levels can lie within the gap, and absorb light below it.", "Coordinates of k are in the reciprocal axes of the conventional cell.", "The remaining notes are on the crystal's structure and ground state.", "Dy is calculated as trivalent, with its 4f electrons held in the core, so their moment and levels are left out. Its PAW file is pslibrary's, regenerated with an added f projector that was set by agreement with VASP.", "The ground state's values with spin–orbit coupling are our DFT code's without it, plus the changes that VASP finds in r²SCAN, since our DFT code can't add it with our PAW files that hold 4f electrons in the core."], "caution": "The crystal's structure or ground state is in some doubt; see the notes after the results.", "values": {"band_gap_eV": 0.45, "gap_type": "indirect", "valence_top_at": "Γ", "conduction_bottom_at": "X", "least_direct_gap_eV": 1.54, "least_direct_gap_at": "near k = (0.17, 0.06, 0)", "band_gap_with_spin_orbit_eV": 0.43, "least_direct_gap_with_spin_orbit_eV": 1.46}, "measured": ["Measured: band gap 0.13 eV (quoted experiment)."], "structure": {"cell": {"a": 6.309}, "sites": [["Dy", "4a", 0, 0, 0], ["Ni", "4c", 0.25, 0.25, 0.25], ["Sb", "4b", 0.5, 0.5, 0.5]], "relaxed_in": "r²SCAN", "starting_structure": "a measured one from the Crystallography Open Database"}, "ground_state": {"method": "r²SCAN", "program": "our DFT code", "energy_above_hull_meV_per_atom": 0, "band_gap_eV": 0.42, "band_gap_with_spin_orbit_eV": 0.4, "magnetic_order_without_4f_moments": "none"}, "notes_on_the_results": {"notes": ["The gap with spin–orbit coupling is HSE06's, less the 0.02 eV that the coupling takes from the gap in VASP's r²SCAN on this structure. That is only an estimate. The least direct gap with it is estimated in the same way. The coupling can't be added in our DFT code, since our PAW files with 4f electrons in the core are only scalar-relativistic.", "The remaining notes are on the crystal's structure and ground state.", "Learned potentials relaxed some other structures of this formula and put them higher, and DFT didn't calculate them, so one may still be lower."]}, "run_times": {"this_property": ["Our DFT code, HSE06 single point with band energies (3 atoms, 6×6×6 k-mesh, bands at 1 k-point): 11 s on 16 vCPUs (AMD EPYC)."]}}